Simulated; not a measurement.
{"formula": "In2Ga3Sn", "space_group": "C2/c", "property": "Bader charges", "method": {"name": "r²SCAN, with Bader's analysis of the density", "program": "our DFT code", "known_error": "In our tests on over 100 crystals, our DFT code's and VASP's mean charges of an element differed by 0.01 e in the median, and by about 0.3 e at most, in perchlorates, where our DFT code's match a calculation with all the electrons."}, "notes": ["Sites are numbered by element in the order of the structure's list, and are given only where an element's atoms differ by 0.05 e or more.", "A Bader charge is not an oxidation state: in a salt it's usually smaller, and in an alloy it also counts how the atoms share the space.", "Our own script averages the atoms' charges, and gives any maximum of the density on a bond between two like atoms of a non-metal or metalloid to those atoms.", "Electrons between the atoms, as in an electride, count as an atom's unless the density has a maximum there.", "The values leave out spin–orbit coupling.", "The remaining notes are on the crystal's structure and ground state.", "r²SCAN puts grey tin, the reference for Sn, about 0.1 eV per atom too far below white tin, the metal (against the real difference in Mehl et al., arXiv:2010.07168). So a metal's formation energy can be about 0.1 eV too high for each Sn atom, as our fit to measured intermetallics also finds, with a wide scatter. That changes its energy above the hull only where elemental Sn is a competing phase."], "caution": "The crystal's structure or ground state is in some doubt; see the notes after the results.", "values": {"mean_charges_e": {"In": 0.17, "Ga": -0.12, "Sn": 0.01}, "charges_of_unlike_sites_e": {"Ga1": -0.03, "Ga2": -0.16}, "mean_basin_volumes_Å3": {"In": 24.0, "Ga": 20.4, "Sn": 26.9}}, "structure": {"cell": {"a": 5.711, "b": 9.522, "c": 10.449, "beta": 106.41}, "sites": [["In", "8f", 0.0813, 0.113, 0.4057], ["Ga", "4e", 0, 0.8279, 0.25], ["Ga", "8f", 0.1014, 0.3651, 0.9574], ["Sn", "4e", 0, 0.4127, 0.25]], "relaxed_in": "r²SCAN", "starting_structure": "a calculated one from the Alexandria database"}, "ground_state": {"method": "r²SCAN", "program": "our DFT code", "energy_above_hull_meV_per_atom": 125, "magnetic_order": "none"}, "notes_on_the_results": {"notes": ["The remaining notes are on the crystal's structure and ground state.", "Started from a learned potential's guess instead, DFT relaxes the crystal into another form, with space group C2/c and 22.68 Å³ per atom, which is 42 meV per atom lower, and which the energy above the hull doesn't count."]}, "run_times": {"this_property": ["Our DFT code, r²SCAN single point with Bader charges (12 atoms, 324 k-points): 22 s on 16 vCPUs (AMD EPYC)."]}}